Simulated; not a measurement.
{"material": "amorphous Ta₂O₅", "defect": "interstitial Ti", "method": "These results are calculated by density functional theory, in the hybrid HSE06 unless a key names another functional. The film is modelled by 6 periodic cells, with no surface, which were chosen from 8 for a low energy and a wide gap. First the learned potential PET-MAD-S 1.6 quenched them from the melt at about 70 K/ps, with springs to keep hot anions from pairing. r²SCAN then aged each by keeping whichever of over 100 local disturbances lowered it, and r²SCAN+rVV10 relaxed it to zero stress. Plain r²SCAN then relaxed its atoms once more. Each site is a random hollow of a cell. The film only relaxes about the defect, and isn't melted or annealed with it, so an impurity that was there during growth may be bonded otherwise. The search can move the defect by a bond or more, and to another place at each charge. Our plane-wave PAW DFT code relaxed each charge at fixed volume and spin, first in r²SCAN (500 eV) from distorted starts and from the neighbouring charges' structures, and then in HSE06 (450 eV) from the best of those, at Γ. Spin–orbit coupling and zero-point motion are left out. Charged cells have Kumagai and Oba's correction, and vertical levels that of Gake et al., both in our own code, with the film's dielectric constants from perturbation theory in r²SCAN, at Γ in one to three of its cells. A carrier that is trapped away from the defect gets a point charge of its own, even in a neutral cell. With a distant carrier the correction is rough, and can be off by more than the error stated below.", "known_error": "In our tests, mostly on vacancies, H and main-group guests in oxides and nitrides, a site's thermodynamic level in HSE06 moved by 0.05 eV in VASP at the same structures (root mean square), by 0.2 in a cell four times as large, and by 0.2 with 60% more starts, which moved a mean of six sites by 0.1. Most hardly moved, and a few by 1 eV or more. Those starts moved HSE06's vertical levels by 0.4 eV, and formation energies in both HSE06 and r²SCAN by 0.2, apart from two sites in Si₃N₄. Where we compared them, HSE06's gaps of such cells lay from about 1.5 eV under measured ones (SiO₂ and AlN) to about 1 over (Nb₂O₅), so whether a level near an edge is in a real film's gap isn't settled.", "check_against_measurements": "In HSE06, eleven vertical levels in amorphous oxides were 0.9 eV from measured absorption, photoemission and detrapping energies (root mean square), which misses our bar of 0.6, though an absorption also has the attraction that these leave out. The error in a change was 1.2 eV, against 2.1 for predicting none. HSE06's thermodynamic levels in two silicate glasses failed against redox potentials in melts: under 80% of pairs were in order, and changes were worse than predicting none. A melt compensates each charge and these cells don't, and the errors follow the defect's charge, by about 1 eV for each unit.", "definitions": "A level is the Fermi level at which two relaxed charges are equal in energy, whatever barrier lies between them. A vertical level keeps the atoms of its first charge, and has no attraction between electron and hole. Each method's edges are its own highest filled and lowest empty levels of the same cell with nothing added. They can be tail states, and they and the film's own traps can lie on the miscoordinated atoms that a fast quench leaves. U is the level at which a charge gains an electron less that at which it loses one. It is given only at sites where every carrier is on or beside the defect, and the spin on the Ti changes in both steps with no bond between anions made or broken, so its mean needn't be the difference of the mean levels. A carrier counts as spread if under about half of it lies in a sphere of 15 atoms' volume. So small a cell can't hold a shallow, hydrogen-like state. A state with no unpaired electron is spin-restricted. Each method has its own state of each charge, which is the lowest that it found, except that one with a spread carrier has to be 0.7 eV lower to count, and one with a carrier trapped elsewhere 0.5 eV. Charges that weren't tried can be lower, as the film itself can trap further carriers. A bond is any contact within 0.45 Å of the covalent radii's sum that no third atom bridges at over 80°. But two cations, or two anions, that have two N or O neighbours in common count as bonded only if they share a filled orbital near the gap. Formation energies have the Fermi level at the method's own valence edge, and exchange atoms with ω-Ti. They leave out what the glass itself gained, where undoing the defect shows a gain. If the Ti held all the change, its formal valence would be the charge. An atom's spin or share is that in its Voronoi cell. Where a state lists contacts between the film's cations, two that have an N or O neighbour in common appear only if they share a filled orbital near the gap. A real bond can be missing from that list.", "charges_tried": ["+4", "+3", "+2", "+1", "0"], "site": "2 of 6", "place_angstrom": [7.02, 3.54, 7.3], "the_host_cells_atoms_by_number_of_bonds_in_r2scan": {"O": {"2": 39, "3": 36}, "Ta": {"5": 3, "6": 19, "7": 7, "8": 1}}, "structure_before_relaxing_made_from_the_r2scan_host": {"lattice_angstrom": [[10.972, 0.326, 0.178], [0.326, 10.692, 0.306], [0.178, 0.302, 11.403]], "positions_angstrom": {"O1": [9.12, 1.11, 5.41], "O2": [6.64, 9.66, 9.04], "O3": [6.94, 6.23, 7.43], "O4": [2.41, 11.3, 6.2], "O5": [-0.69, 6.85, 5.86], "O6": [0.71, 10.57, 8.87], "O7": [4.7, 2.61, 10.35], "O8": [5.0, 7.22, 8.99], "O9": [5.05, 10.96, 4.93], "O10": [4.13, 5.21, 5.41], "O11": [1.78, 2.2, 9.85], "O12": [7.24, 2.14, 0.61], "O13": [6.12, 8.64, 3.87], "O14": [2.3, 6.56, 7.61], "O15": [3.1, 6.68, 10.69], "O16": [1.21, -0.17, 0.06], "O17": [9.2, 5.9, 4.28], "O18": [11.85, 8.94, 10.78], "O19": [10.72, 2.73, 11.84], "O20": [6.11, 3.66, 3.48], "O21": [3.36, 7.73, 4.37], "O22": [10.75, 1.38, 3.61], "O23": [0.74, 7.41, 3.54], "O24": [1.09, 4.45, 0.43], "O25": [10.9, 8.22, 8.24], "O26": [6.83, 5.93, 4.72], "O27": [7.34, 10.65, 6.46], "O28": [9.76, 2.86, 9.66], "O29": [2.49, 4.42, 9.53], "O30": [5.36, 8.13, 11.57], "O31": [5.08, 6.54, 2.51], "O32": [4.83, 9.87, 7.11], "O33": [9.37, 0.71, 1.64], "O34": [8.5, 4.32, 6.14], "O35": [7.92, 8.31, 6.05], "O36": [9.06, 9.84, 4.25], "O37": [0.17, 4.16, 8.31], "O38": [1.68, 2.04, 1.8], "O39": [10.62, 2.53, 6.91], "O40": [9.73, 5.13, 11.0], "O41": [7.64, 4.14, 8.94], "O42": [5.32, 7.67, 6.09], "O43": [-1.21, 10.54, 10.7], "O44": [2.3, 7.06, 1.43], "O45": [9.37, 5.84, 7.84], "O46": [1.03, 5.11, 5.94], "O47": [9.27, 8.24, 10.52], "O48": [0.05, 4.51, 2.79], "O49": [8.17, 2.11, 7.61], "O50": [3.13, 0.96, 8.37], "O51": [4.05, 9.06, 2.14], "O52": [7.53, 6.54, 10.31], "O53": [1.52, 9.93, 2.88], "O54": [2.13, 5.14, 3.78], "O55": [3.35, 3.11, 3.4], "O56": [2.87, 3.1, 7.06], "O57": [10.34, 6.9, 1.13], "O58": [4.72, 1.64, 1.7], "O59": [1.23, 2.74, 4.7], "O60": [5.44, 5.37, 10.97], "O61": [3.26, 9.29, 9.56], "O62": [6.61, 10.23, 1.36], "O63": [3.38, 4.55, 1.39], "O64": [5.05, 10.72, 10.9], "O65": [4.38, 2.5, 5.35], "O66": [4.72, 4.62, 8.47], "O67": [7.19, 1.25, 9.94], "O68": [7.52, 7.62, 1.45], "O69": [7.94, 5.13, 1.75], "O70": [11.21, 10.17, 6.13], "O71": [0.66, 6.06, 9.71], "O72": [6.82, 1.14, 3.43], "O73": [8.72, 3.01, 3.49], "O74": [9.09, 10.19, 8.16], "O75": [5.35, 1.66, 7.69], "Ta76": [2.46, 8.34, 2.86], "Ta77": [4.45, 6.31, 12.17], "Ta78": [7.82, 4.61, 3.48], "Ta79": [5.12, 9.08, 9.89], "Ta80": [0.24, 5.82, 4.24], "Ta81": [0.33, 6.09, 7.58], "Ta82": [2.77, 3.79, 5.21], "Ta83": [5.98, 8.61, 1.94], "Ta84": [0.95, 6.64, -0.04], "Ta85": [8.39, 6.34, 6.15], "Ta86": [1.78, 3.88, 2.24], "Ta87": [0.42, 0.71, 1.55], "Ta88": [5.6, 1.16, 0.05], "Ta89": [11.29, 4.23, 10.46], "Ta90": [8.83, 1.56, -0.27], "Ta91": [9.37, 9.85, 6.15], "Ta92": [8.78, 6.74, 11.74], "Ta93": [8.68, 1.03, 3.46], "Ta94": [0.26, 1.14, 5.36], "Ta95": [10.26, 9.46, 9.58], "Ta96": [5.11, 2.06, 3.51], "Ta97": [3.45, 2.87, 8.94], "Ta98": [7.32, 11.47, 8.37], "Ta99": [3.45, 6.04, 8.92], "Ta100": [6.5, 5.53, 9.11], "Ta101": [6.09, 9.38, 5.7], "Ta102": [3.84, 0.93, 6.44], "Ta103": [4.97, 6.63, 4.59], "Ta104": [2.15, 10.82, 9.91], "Ta105": [9.28, 3.69, 7.79], "Ti106": [7.02, 3.54, 7.3]}}, "gap_in_hse06_ev": 4.84, "gap_in_r2scan_ev": 3.73, "levels": [{"charges": "+4/+3", "above_valence_edge_in_hse06_ev": 3.61, "below_conduction_edge_in_hse06_ev": 1.23, "above_valence_edge_in_r2scan_ev": 3.04}, {"charges": "+3/+2", "above_valence_edge_in_hse06_ev": 3.94, "below_conduction_edge_in_hse06_ev": 0.9, "above_valence_edge_in_r2scan_ev": 2.84}, {"charges": "+2/+1", "above_valence_edge_in_hse06_ev": 3.94, "below_conduction_edge_in_hse06_ev": 0.9, "above_valence_edge_in_r2scan_ev": 3.32, "notes_on_hse06": ["Here a carrier lies mainly on the film's atoms beyond the defect's first neighbours at charge +1, in a trap that the film has anyway or that the defect made."]}, {"charges": "+1/0", "above_valence_edge_in_hse06_ev": 4.28, "below_conduction_edge_in_hse06_ev": 0.57, "above_valence_edge_in_r2scan_ev": 3.54, "notes_on_hse06": ["Here a carrier lies mainly on the film's atoms beyond the defect's first neighbours at charge +1 and 0, in a trap that the film has anyway or that the defect made."]}, {"charges": "+3/+1", "above_valence_edge_in_hse06_ev": 3.94, "below_conduction_edge_in_hse06_ev": 0.9, "above_valence_edge_in_r2scan_ev": 3.08, "notes_on_hse06": ["Here a carrier lies mainly on the film's atoms beyond the defect's first neighbours at charge +1, in a trap that the film has anyway or that the defect made."]}], "vertical_levels": [{"from_charge": "+3", "to_charge": "+4", "above_valence_edge_in_hse06_ev": 1.36, "below_conduction_edge_in_hse06_ev": 3.48}, {"from_charge": "+2", "to_charge": "+3", "above_valence_edge_in_hse06_ev": 2.95, "below_conduction_edge_in_hse06_ev": 1.89}], "u_by_charge_in_hse06_ev": {"+3": 0.33}, "states_in_hse06": [{"charge": "+4", "unpaired_electrons": 0, "lowest_of_the_charges_tried_at_fermi_levels": "below 3.61 eV", "formation_energy_in_r2scan_ev": -12.92, "correction_included_in_hse06_ev": 1.63, "bonds_of_the_added_Ti": "O at 1.82, O at 1.84, O at 1.85, O at 1.93, O at 2.11 Å", "unpaired_electrons_tried_in_either_method": [0], "starts": {"HSE06": 1, "r²SCAN": 10}, "largest_force_ev_per_angstrom": 0.029, "relaxed_positions_of_atoms_that_moved_over_0.15_angstrom": {"O2": [6.68, 9.5, 9.2], "O3": [7.12, 6.41, 7.62], "O5": [-0.89, 7.14, 5.81], "O6": [0.95, 10.29, 8.87], "O8": [5.0, 7.05, 8.99], "O11": [2.01, 3.19, 9.78], "O13": [5.93, 8.74, 3.85], "O14": [1.94, 7.09, 7.32], "O15": [3.1, 6.54, 10.8], "O16": [1.28, 0.19, -0.24], "O17": [9.19, 5.65, 4.45], "O18": [11.87, 8.76, 10.8], "O20": [6.13, 3.73, 3.27], "O25": [10.33, 7.96, 8.51], "O27": [7.35, 10.52, 6.55], "O29": [3.31, 4.92, 8.46], "O30": [5.35, 7.96, 11.58], "O34": [7.8, 4.14, 6.31], "O35": [7.77, 8.32, 5.88], "O37": [0.02, 4.29, 8.37], "O40": [10.27, 5.8, 10.98], "O41": [7.95, 4.38, 9.08], "O43": [-0.99, 10.71, 10.64], "O44": [2.12, 6.8, 1.51], "O45": [9.52, 5.51, 7.14], "O47": [9.19, 8.63, 10.81], "O49": [7.9, 2.17, 7.69], "O50": [2.96, 1.15, 8.43], "O51": [3.85, 8.95, 2.03], "O52": [7.61, 6.63, 10.46], "O53": [1.33, 9.77, 2.46], "O55": [3.45, 2.88, 3.97], "O56": [3.25, 2.92, 6.83], "O57": [10.36, 7.17, 1.35], "O59": [1.07, 2.81, 4.82], "O60": [5.5, 5.21, 10.99], "O61": [3.24, 8.78, 9.24], "O62": [6.25, 10.16, 1.09], "O63": [3.49, 4.38, 1.63], "O64": [4.42, 10.41, 10.65], "O65": [5.41, 2.4, 5.57], "O66": [5.51, 4.01, 8.27], "O67": [7.25, 1.14, 10.03], "O68": [7.45, 7.75, 1.64], "O69": [8.14, 5.21, 1.68], "O71": [1.2, 6.09, 9.44], "O75": [5.43, 1.46, 7.81], "Ta76": [2.29, 8.19, 2.79], "Ta77": [4.42, 6.12, 12.15], "Ta79": [5.12, 8.84, 9.92], "Ta82": [2.53, 3.92, 5.3], "Ta83": [5.75, 8.57, 1.97], "Ta84": [0.8, 6.42, 0.01], "Ta85": [8.16, 6.43, 6.06], "Ta91": [9.39, 9.69, 6.06], "Ta92": [8.81, 7.12, 11.92], "Ta95": [10.41, 9.5, 9.67], "Ta97": [3.67, 3.04, 8.84], "Ta98": [7.44, 11.14, 8.51], "Ta99": [3.04, 6.7, 8.79], "Ta100": [6.6, 5.61, 9.3], "Ta104": [2.5, 10.54, 9.85], "Ti106": [6.4, 3.12, 6.95]}}, {"charge": "+3", "unpaired_electrons": 1, "carriers": "on or beside the defect", "lowest_of_the_charges_tried_at_fermi_levels": "above 3.61 eV and below 3.94 eV", "formation_energy_in_r2scan_ev": -9.88, "correction_included_in_hse06_ev": 1.18, "bonds_of_the_added_Ti": "O at 1.96, O at 2.07, O at 2.07, O at 2.10, O at 2.25, O at 2.28 Å", "atoms_with_most_spin": [{"atom": "Ti106", "spin": 0.91}], "other_minima": [{"uncorrected_energy_over_this_in_hse06_ev": 0.31, "unpaired_electrons": 1}], "unpaired_electrons_tried_in_either_method": [1], "starts": {"HSE06": 3, "r²SCAN": 13}, "largest_force_ev_per_angstrom": 0.027, "relaxed_positions_of_atoms_that_moved_over_0.15_angstrom": {"O1": [9.2, 0.87, 5.49], "O2": [6.48, 9.69, 8.98], "O3": [7.21, 6.68, 7.66], "O4": [2.6, 11.83, 6.07], "O5": [-0.94, 7.26, 5.6], "O9": [4.93, 11.0, 4.83], "O10": [4.31, 5.13, 5.36], "O17": [9.35, 5.6, 4.62], "O19": [10.71, 2.64, 11.62], "O20": [6.21, 3.58, 3.58], "O25": [10.68, 8.17, 8.16], "O26": [6.94, 6.21, 4.58], "O27": [6.62, 11.0, 6.67], "O28": [9.35, 2.79, 9.47], "O32": [4.52, 9.76, 6.96], "O34": [7.74, 4.38, 6.1], "O35": [7.79, 8.65, 6.02], "O36": [9.51, 9.72, 4.24], "O37": [0.02, 4.16, 8.49], "O39": [10.41, 2.75, 6.71], "O40": [9.83, 5.03, 11.18], "O41": [7.34, 4.24, 8.63], "O43": [-1.36, 10.47, 10.66], "O45": [9.46, 5.67, 7.37], "O46": [0.91, 5.34, 6.08], "O48": [0.18, 4.7, 2.75], "O49": [7.8, 2.24, 7.36], "O52": [7.68, 6.32, 10.5], "O54": [2.23, 5.11, 3.97], "O55": [3.4, 2.89, 3.52], "O56": [2.87, 3.36, 7.11], "O59": [1.14, 2.99, 4.58], "O63": [3.43, 4.55, 1.55], "O65": [4.75, 2.6, 5.52], "O66": [4.84, 4.71, 8.32], "O69": [8.16, 5.11, 2.04], "O70": [11.61, 10.3, 6.13], "O72": [6.91, 0.94, 3.53], "O73": [8.79, 2.87, 3.71], "O75": [5.15, 2.0, 7.9], "Ta78": [7.91, 4.47, 3.75], "Ta81": [0.32, 6.03, 7.77], "Ta82": [2.93, 3.69, 5.25], "Ta85": [8.23, 6.64, 6.05], "Ta86": [1.84, 3.86, 2.4], "Ta89": [11.4, 4.24, 10.6], "Ta91": [9.91, 9.59, 6.09], "Ta92": [8.84, 6.64, 12.0], "Ta93": [8.77, 0.89, 3.57], "Ta94": [0.36, 1.31, 5.29], "Ta95": [10.24, 9.35, 9.7], "Ta96": [5.2, 1.95, 3.53], "Ta98": [7.52, 11.24, 8.35], "Ta100": [6.52, 5.82, 9.2], "Ta102": [4.03, 0.92, 6.49], "Ti106": [6.22, 3.52, 7.0]}}, {"charge": "+2", "unpaired_electrons": 2, "carriers": "on or beside the defect", "formation_energy_in_r2scan_ev": -7.04, "correction_included_in_hse06_ev": 0.66, "bonds_of_the_added_Ti": "O at 2.14, O at 2.15, O at 2.16, O at 2.23, O at 2.26, O at 2.33 Å", "atoms_with_most_spin": [{"atom": "Ti106", "spin": 1.6}], "other_minima": [{"uncorrected_energy_over_this_in_hse06_ev": -0.09, "unpaired_electrons": 0, "carriers": "some trapped elsewhere in the film"}], "unpaired_electrons_tried_in_either_method": [0, 2], "starts": {"HSE06": 2, "r²SCAN": 21}, "largest_force_ev_per_angstrom": 0.026, "relaxed_positions_of_atoms_that_moved_over_0.15_angstrom": {"O1": [9.21, 0.9, 5.49], "O2": [6.48, 9.69, 8.99], "O3": [7.21, 6.67, 7.65], "O4": [2.56, 11.79, 6.07], "O5": [-0.93, 7.29, 5.62], "O9": [4.91, 10.97, 4.82], "O10": [4.3, 5.12, 5.37], "O17": [9.36, 5.69, 4.54], "O19": [10.7, 2.65, 11.65], "O20": [6.21, 3.57, 3.61], "O25": [10.69, 8.2, 8.16], "O26": [6.92, 6.2, 4.59], "O27": [6.62, 10.99, 6.63], "O28": [9.4, 2.8, 9.48], "O32": [4.52, 9.74, 6.98], "O34": [7.89, 4.44, 6.06], "O35": [7.77, 8.64, 6.02], "O36": [9.46, 9.73, 4.27], "O37": [0.03, 4.18, 8.47], "O39": [10.46, 2.77, 6.72], "O40": [9.8, 5.04, 11.16], "O41": [7.44, 4.27, 8.68], "O43": [-1.39, 10.48, 10.68], "O45": [9.49, 5.71, 7.38], "O46": [0.92, 5.36, 6.06], "O48": [0.19, 4.7, 2.75], "O49": [7.89, 2.24, 7.37], "O50": [2.98, 0.94, 8.25], "O52": [7.62, 6.33, 10.54], "O54": [2.24, 5.11, 3.95], "O55": [3.39, 2.9, 3.5], "O56": [2.88, 3.35, 7.11], "O59": [1.15, 2.99, 4.57], "O63": [3.41, 4.56, 1.54], "O65": [4.69, 2.56, 5.49], "O66": [4.85, 4.71, 8.36], "O67": [7.06, 1.25, 9.86], "O69": [8.15, 5.11, 2.07], "O70": [11.59, 10.29, 6.16], "O72": [6.9, 0.94, 3.52], "O73": [8.78, 2.86, 3.74], "O75": [5.11, 1.89, 7.91], "Ta78": [7.91, 4.46, 3.81], "Ta81": [0.33, 6.06, 7.77], "Ta82": [2.92, 3.68, 5.24], "Ta85": [8.26, 6.63, 6.05], "Ta86": [1.84, 3.86, 2.39], "Ta89": [11.38, 4.24, 10.58], "Ta91": [9.88, 9.6, 6.14], "Ta92": [8.82, 6.6, 12.02], "Ta93": [8.76, 0.88, 3.57], "Ta94": [0.34, 1.31, 5.29], "Ta95": [10.17, 9.37, 9.7], "Ta96": [5.19, 1.94, 3.54], "Ta98": [7.44, 11.32, 8.33], "Ta100": [6.53, 5.8, 9.19], "Ta102": [4.0, 0.89, 6.48], "Ti106": [6.2, 3.51, 6.99]}}, {"charge": "+1", "unpaired_electrons": 1, "carriers": "some trapped elsewhere in the film", "lowest_of_the_charges_tried_at_fermi_levels": "above 3.94 eV and below 4.28 eV", "formation_energy_in_r2scan_ev": -3.73, "correction_included_in_hse06_ev": 0.33, "bonds_of_the_added_Ti": "O at 1.92, O at 1.96, O at 1.97, O at 2.06, O at 2.14 Å", "atoms_with_most_spin": [{"atom": "Ti106", "spin": 0.89}], "trapped_pairs": [{"what": "a pair of electrons", "mainly_on": [{"atom": "Ta97", "share": 0.26, "from_the_added_atom_angstrom": 3.2, "bonds": "O at 1.96, O at 1.98, O at 2.01, O at 2.06, O at 2.08, O at 2.12, O at 2.80 Å"}, {"atom": "Ta102", "share": 0.23, "from_the_added_atom_angstrom": 3.2, "bonds": "O at 1.99, O at 2.00, O at 2.04, O at 2.06, O at 2.12, O at 2.22, O at 2.25 Å"}]}], "other_minima": [{"uncorrected_energy_over_this_in_hse06_ev": 0.11, "unpaired_electrons": 1}, {"uncorrected_energy_over_this_in_hse06_ev": 0.12, "unpaired_electrons": 3}, {"uncorrected_energy_over_this_in_hse06_ev": 0.2, "unpaired_electrons": 1}, {"uncorrected_energy_over_this_in_hse06_ev": 0.35, "unpaired_electrons": 3}, {"uncorrected_energy_over_this_in_hse06_ev": 0.37, "unpaired_electrons": 1}, {"uncorrected_energy_over_this_in_hse06_ev": 0.37, "unpaired_electrons": 3}], "unpaired_electrons_tried_in_either_method": [1, 3], "starts": {"HSE06": 9, "r²SCAN": 24}, "largest_force_ev_per_angstrom": 0.049, "relaxed_positions_of_atoms_that_moved_over_0.15_angstrom": {"O2": [6.77, 9.45, 9.22], "O3": [7.07, 6.35, 7.62], "O4": [2.43, 11.5, 6.08], "O5": [-0.94, 7.26, 5.82], "O6": [1.01, 10.18, 8.86], "O7": [4.64, 2.37, 10.38], "O8": [5.01, 7.02, 9.03], "O11": [1.95, 3.07, 9.75], "O13": [5.87, 8.74, 3.87], "O14": [1.9, 7.1, 7.41], "O15": [3.09, 6.53, 10.86], "O16": [1.27, 0.11, -0.26], "O17": [9.19, 5.7, 4.45], "O18": [11.86, 8.62, 10.78], "O22": [10.81, 1.25, 3.53], "O23": [0.59, 7.5, 3.66], "O24": [1.19, 4.32, 0.49], "O25": [10.29, 7.81, 8.62], "O27": [7.43, 10.5, 6.53], "O29": [3.35, 4.96, 8.49], "O30": [5.35, 7.95, 11.6], "O34": [7.93, 4.11, 6.28], "O35": [7.71, 8.3, 5.88], "O37": [0.01, 4.26, 8.38], "O40": [10.24, 5.81, 11.04], "O41": [7.99, 4.38, 9.06], "O43": [-0.98, 10.69, 10.54], "O44": [2.08, 6.79, 1.55], "O45": [9.53, 5.57, 7.16], "O47": [9.16, 8.63, 10.84], "O48": [0.04, 4.67, 2.7], "O49": [8.07, 2.1, 7.73], "O50": [2.99, 1.11, 8.42], "O51": [3.83, 8.94, 2.02], "O52": [7.59, 6.59, 10.48], "O53": [1.3, 9.73, 2.41], "O55": [3.38, 3.02, 3.75], "O56": [2.76, 3.09, 6.92], "O57": [10.32, 7.2, 1.39], "O59": [1.06, 2.92, 4.44], "O60": [5.51, 5.18, 11.05], "O61": [3.28, 8.75, 9.26], "O62": [6.22, 10.18, 1.15], "O63": [3.42, 4.39, 1.62], "O64": [4.44, 10.37, 10.63], "O65": [5.09, 2.55, 5.64], "O66": [5.52, 3.97, 8.42], "O67": [7.27, 1.11, 10.09], "O68": [7.43, 7.76, 1.64], "O69": [8.06, 5.24, 1.74], "O71": [1.21, 5.95, 9.51], "O74": [9.28, 10.11, 8.12], "O75": [5.64, 1.24, 7.78], "Ta76": [2.27, 8.18, 2.79], "Ta77": [4.42, 6.1, 12.19], "Ta79": [5.19, 8.81, 9.92], "Ta82": [2.52, 3.95, 5.29], "Ta83": [5.75, 8.58, 1.99], "Ta84": [0.74, 6.3, 0.1], "Ta85": [8.14, 6.45, 6.08], "Ta86": [1.73, 3.79, 2.38], "Ta88": [5.65, 1.28, 0.16], "Ta91": [9.4, 9.64, 6.01], "Ta92": [8.79, 7.09, 11.9], "Ta95": [10.44, 9.42, 9.68], "Ta97": [3.75, 3.06, 8.75], "Ta98": [7.58, 11.11, 8.54], "Ta99": [3.02, 6.69, 8.88], "Ta100": [6.58, 5.53, 9.29], "Ta101": [5.94, 9.48, 5.76], "Ta102": [3.88, 1.17, 6.59], "Ta104": [2.55, 10.5, 9.85], "Ti106": [6.42, 3.05, 6.94]}}, {"charge": "0", "unpaired_electrons": 2, "carriers": "some trapped elsewhere in the film", "lowest_of_the_charges_tried_at_fermi_levels": "above 4.28 eV", "formation_energy_in_r2scan_ev": -0.19, "bonds_of_the_added_Ti": "O at 2.05, O at 2.06, O at 2.06, O at 2.08, O at 2.10, O at 2.35 Å", "shortest_new_or_shortened_unbridged_contacts_between_the_films_cations": ["Ta99–Ta100 at 2.66 Å"], "atoms_with_most_spin": [{"atom": "Ti106", "spin": 0.94}, {"atom": "Ta82", "spin": 0.39, "from_the_added_atom_angstrom": 4.0, "bonds": "O at 1.96, O at 2.00, O at 2.00, O at 2.01, O at 2.07, O at 2.22, O at 2.51 Å"}, {"atom": "Ta102", "spin": 0.23, "from_the_added_atom_angstrom": 3.5, "bonds": "O at 1.90, O at 1.96, O at 2.08, O at 2.09, O at 2.09, O at 2.17, O at 2.23 Å"}], "trapped_pairs": [{"what": "a pair of electrons", "mainly_on": [{"atom": "Ta99", "share": 0.29, "from_the_added_atom_angstrom": 4.1, "bonds": "O at 1.89, O at 1.96, O at 2.02, O at 2.04, O at 2.12, O at 2.26, Ta at 2.66 Å"}, {"atom": "Ta100", "share": 0.2, "from_the_added_atom_angstrom": 3.0, "bonds": "O at 1.87, O at 1.90, O at 1.96, O at 2.12, O at 2.13, O at 2.16, Ta at 2.66 Å"}]}], "other_minima": [{"uncorrected_energy_over_this_in_hse06_ev": 0.08, "unpaired_electrons": 2}, {"uncorrected_energy_over_this_in_hse06_ev": 0.25, "unpaired_electrons": 4}, {"uncorrected_energy_over_this_in_hse06_ev": 0.27, "unpaired_electrons": 2}, {"uncorrected_energy_over_this_in_hse06_ev": 0.33, "unpaired_electrons": 0}, {"uncorrected_energy_over_this_in_hse06_ev": 0.4, "unpaired_electrons": 0}, {"uncorrected_energy_over_this_in_hse06_ev": 0.62, "unpaired_electrons": 4, "carriers": "some away from the defect"}], "unpaired_electrons_tried_in_either_method": [0, 2, 4], "starts": {"HSE06": 7, "r²SCAN": 28}, "largest_force_ev_per_angstrom": 0.027, "relaxed_positions_of_atoms_that_moved_over_0.15_angstrom": {"O3": [7.01, 6.42, 7.48], "O5": [-0.95, 7.28, 5.59], "O8": [5.06, 7.38, 9.05], "O9": [4.96, 11.13, 4.91], "O14": [2.45, 6.36, 7.77], "O17": [9.32, 5.65, 4.5], "O26": [6.89, 6.1, 4.61], "O28": [9.61, 2.85, 9.58], "O29": [2.48, 4.37, 9.68], "O32": [4.76, 9.99, 7.04], "O34": [7.97, 4.28, 6.18], "O35": [7.74, 8.35, 5.99], "O39": [10.49, 2.66, 6.78], "O41": [7.54, 4.19, 8.72], "O45": [9.56, 5.73, 7.44], "O46": [0.99, 5.28, 5.99], "O49": [8.02, 2.17, 7.47], "O52": [7.46, 6.36, 10.51], "O60": [5.13, 5.38, 10.77], "O65": [4.8, 2.72, 5.55], "O66": [4.94, 4.3, 8.3], "O69": [8.04, 5.17, 1.88], "O75": [5.54, 1.57, 7.62], "Ta81": [0.54, 6.03, 7.78], "Ta85": [8.31, 6.49, 6.07], "Ta91": [9.46, 9.65, 5.99], "Ta98": [7.47, 11.27, 8.35], "Ta99": [3.71, 5.85, 9.07], "Ta100": [6.37, 5.71, 9.09], "Ta102": [3.8, 1.12, 6.4], "Ti106": [6.38, 3.4, 7.15]}}]}